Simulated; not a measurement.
{"title": "On LiF(100), one Li atom takes 1 Br in exchange for the surface's halide", "sort": "ligand exchange", "process": "A model of a step in thermal atomic layer etching. Materials and reagents are varied systematically, so this pair needn't be a known or workable etch.", "surface": "LiF(100). The reacting atom is one of the top Li atoms, chosen for its low coordination. It starts with 5 F as neighbours, of which no F is terminal.", "notation": "Each energy is that of its equation's right side less the left, so it's negative where energy is released. What isn't in square brackets is a gas.", "series": [{"series": "On fluorides and fluorinated surfaces, a metal atom takes 1 Br in exchange for the surface's halide", "what_changes": "the surface", "here": "LiF(100)"}, {"series": "On LiF(100), one Li atom takes 1 of an anionic ligand in exchange for the surface's halide", "what_changes": "the ligand", "here": "Br"}, {"series": "On fluorides and fluorinated surfaces, a metal atom takes as many Br as its valence", "what_changes": "the surface", "here": "LiF(100)"}], "method": {"slab": "The slab was cut from the crystal, at r²SCAN+rVV10's lattice, as a stoichiometric and nonpolar one whose ending the learned potential PET-MAD chose. Both its sides were relaxed in r²SCAN+rVV10 before its lowest atoms were held. For this record DFT relaxed all but the 60 held atoms of the slab's 150 (Li₇₅F₇₅), in a periodic cell of 11.58 by 11.58 Å at 118° (1.18 nm²) that is 27.5 Å high.", "dft": "Plane-wave PAW DFT in our DFT code, with a cutoff of 570 eV (around which the plane waves fade out), the Γ point alone, Gaussian smearing of 0.02 eV and a dipole correction. Each gas is one molecule in a box, at the same cutoff. Structures were converged on r²SCAN+rVV10's own forces, to 0.03 eV/Å unless a doubt says otherwise, by our optimiser, in which a learned potential only chooses the next point. Each energy is then a single point with a search for lower electronic states, magnetic ones included. The values in HSE06-D3(BJ), rev-vdW-DF2, RPBE and ωB97M-V are such single points on r²SCAN+rVV10's structures, and not those methods' own minima or saddles. RPBE has no dispersion term, so can put a state that dispersion binds, as it does a large adsorbed molecule, far too high.", "search": "Each changed surface was searched with the potential PET-MAD-S 1.6, learned from r²SCAN without spin, with D3(BJ) added, in 144 to 480 relaxations from random starts, short hot dynamics, ligands placed anew and hops of anions. Only forms in which every ligand is whole and bonded to the reacting atom, and no other metal atom has moved by over 1.6 Å, were counted. Those counts include a deeper search, from new starts and with more moves of anions, for the surface without its Li atom and 1 F. The vacancy was also searched without the limit on moves, which gained 0.1 eV at most. Molecules' shapes and spins were searched with the learned potential OrbMol-v2. DFT relaxed the lowest one or few of each, and its own lowest is given. A lower form may exist.", "crystal": "The bulk crystal is LiF in the space group Fm-3m, relaxed in r²SCAN+rVV10, with a 9×9×9 mesh of k-points."}, "known_errors": ["This sort missed our check against the temperatures at which chlorosilanes and TiCl₄ begin to etch fluoride powders, which tests only an order. Over 17 cases, the energy of an atom's whole removal from one flat face in r²SCAN+rVV10 put 28 of 38 like pairs (74%) in the measured order, where the mark was 75% and chance gives 50%. Those cases rest on seven slabs, and no other ligand or sort of surface was tested.", "A search with twice the effort and another seed led DFT to a form of one of the changed surfaces over 0.1 eV lower in 11 of 46 repeated cases (by up to 1.33 eV). Those repeats were made without any deeper search. On halides, slabs with 1.5 to 2.1 times the atoms changed 12 cases' energies by 0.076 eV on average (2.1% of their mean size), and by at most 0.22. VASP, on the same structures and where it found the same total moments, changed 26 cases' energies by 0.035 eV on average (1.3% of their mean size), and by at most 0.18. A finer k-mesh changed 24 cases' energies by 0.007 eV on average (0.2% of their mean size), and by at most 0.08.", "With two or more ligands on the atom, one search alone can miss a far lower form. ", "Molecules and crystals passed our check of the changes between like cases, against measured or tabulated enthalpies, which include the vibrations that these energies lack. r²SCAN+rVV10's mean errors, with their shares of the enthalpies' mean size, were 0.17 eV (5%) for 19 sublimations of halides, 0.10 eV (9%) for 13 gaseous dimers and adducts, 0.31 eV (33%) for 9 gas reactions that each exchange two to four F for Cl (half of it from InF₃ alone) and 0.33 eV (35%) for 4 reactions that form gaseous acetylacetonates. In the first two groups its values mostly lie above the enthalpies. On r²SCAN+rVV10's structures the four shares were 4, 8, 50 and 52% in HSE06-D3(BJ); 11, 10, 39 and 46% in rev-vdW-DF2; 43, 42, 41 and 53% in RPBE; 4, 5, 35 and 24% in ωB97M-V.", "Energies are electronic ones, extrapolated to no smearing, with no zero-point, thermal or entropy terms and no spin–orbit coupling. They hold for this slab and coverage, and the slab's size wasn't varied for this case.", "These are differences between minima. No barrier was calculated, nor any decomposition of the ligands, and each gas is the one written molecule, though some would condense or form larger ones."], "values": [{"quantity": "energy to take up the last ligand from its acid", "definition": "[the starting surface] + HBr → [the surface with 1 Br on its Li atom and 1 F fewer] + HF", "eV": {"r²SCAN+rVV10": 0.33, "HSE06-D3(BJ)": 0.06, "rev-vdW-DF2": 0.42, "RPBE": 0.48, "ωB97M-V": 0.28}, "agreement": "The 4 methods with dispersion agree on the sign, and span 0.36 eV, or 109% of r²SCAN+rVV10's value. RPBE, without dispersion, has the same sign as r²SCAN+rVV10."}, {"quantity": "energy for the atom to leave with its ligands", "definition": "[the surface with 1 Br on its Li atom and 1 F fewer] → [the surface without its Li atom and 1 F] + LiBr", "eV": {"r²SCAN+rVV10": 3.33, "HSE06-D3(BJ)": 3.6, "rev-vdW-DF2": 3.0, "RPBE": 2.34, "ωB97M-V": 3.29}, "agreement": "The 4 methods with dispersion agree on the sign, and span 0.60 eV, or 18% of r²SCAN+rVV10's value. RPBE, without dispersion, has the same sign as r²SCAN+rVV10."}, {"quantity": "energy for the atom to leave as its plain halide", "definition": "[the starting surface] → [the surface without its Li atom and 1 F] + LiF", "eV": {"r²SCAN+rVV10": 4.18, "HSE06-D3(BJ)": 4.22, "rev-vdW-DF2": 3.79, "RPBE": 3.25, "ωB97M-V": 4.07}, "agreement": "The 4 methods with dispersion agree on the sign, and span 0.43 eV, or 10% of r²SCAN+rVV10's value. RPBE, without dispersion, has the same sign as r²SCAN+rVV10."}, {"quantity": "energy of the whole removal from this site", "definition": "[the starting surface] + HBr → [the surface without its Li atom and 1 F] + LiBr + HF", "eV": {"r²SCAN+rVV10": 3.66, "HSE06-D3(BJ)": 3.67, "rev-vdW-DF2": 3.41, "RPBE": 2.83, "ωB97M-V": 3.56}, "agreement": "The 4 methods with dispersion agree on the sign, and span 0.26 eV, or 7% of r²SCAN+rVV10's value. RPBE, without dispersion, has the same sign as r²SCAN+rVV10."}, {"quantity": "energy of the whole removal from the bulk crystal", "definition": "[one Li atom's share of the bulk crystal] + HBr → LiBr + HF", "eV": {"r²SCAN+rVV10": 2.5, "HSE06-D3(BJ)": 2.57, "rev-vdW-DF2": 2.35, "RPBE": 1.91, "ωB97M-V": 2.43}, "agreement": "The 4 methods with dispersion agree on the sign, and span 0.22 eV, or 9% of r²SCAN+rVV10's value. RPBE, without dispersion, has the same sign as r²SCAN+rVV10."}, {"quantity": "energy to take up the last ligand from another reagent", "definition": "[the starting surface] + SiBr₄ → [the surface with 1 Br on its Li atom and 1 F fewer] + SiFBr₃", "eV": {"r²SCAN+rVV10": -0.22, "HSE06-D3(BJ)": -0.34, "rev-vdW-DF2": -0.07, "RPBE": 0.03, "ωB97M-V": -0.26}, "agreement": "The 4 methods with dispersion agree on the sign, and span 0.27 eV, or 123% of r²SCAN+rVV10's value."}, {"quantity": "energy of the whole removal from this site by that reagent", "definition": "[the starting surface] + SiBr₄ → [the surface without its Li atom and 1 F] + LiBr + SiFBr₃", "eV": {"r²SCAN+rVV10": 3.11, "HSE06-D3(BJ)": 3.26, "rev-vdW-DF2": 2.93, "RPBE": 2.37, "ωB97M-V": 3.03}, "agreement": "The 4 methods with dispersion agree on the sign, and span 0.33 eV, or 11% of r²SCAN+rVV10's value. RPBE, without dispersion, has the same sign as r²SCAN+rVV10."}], "states": {"about": "All of these are r²SCAN+rVV10's, unless a key names another method. An atom's number is its place in the cell, and a bonded neighbour is any atom within about 1.3 times the sum of the covalent radii. A slab's gap and edges are those of the whole thin slab at its k-points, surface states and underside included, so they aren't the material's own. Where a molecule has no bound empty level, its LUMO is a state of its box. The dipole is the whole cell's, and is positive where its positive end is on top. Numbers differ from state to state. Positions are those of the reacting atom, its ligands and their bonded neighbours, or of the atoms around a vacancy, with the vacuum along +z.", "each": [{"state": "the starting surface", "formula": "Li₇₅F₇₅", "bonded_neighbours_Å": {"Li52": "F110 1.95, F129 1.99, F124 1.99, F122 1.99, F123 1.99"}, "bonds_that_tie_it_to_the_surface_Å": {"Li52": [1.95, 1.99, 1.99, 1.99, 1.99]}, "bader_charges_e": {"Li52": 0.92}, "gap_eV": {"r²SCAN+rVV10": 7.77, "HSE06-D3(BJ)": 8.75}, "band_edges_from_the_vacuum_eV": {"r²SCAN+rVV10": {"highest_filled": -8.18, "lowest_empty": -0.41}, "HSE06-D3(BJ)": {"highest_filled": -9.27, "lowest_empty": -0.53}}, "dipole_e_Å": -0.02, "positions_Å": "Li52 5.80 5.79 13.93; F110 5.79 5.79 11.98; F122 6.81 7.50 13.99; F123 4.77 4.09 13.99; F124 7.50 4.77 13.99; F129 4.09 6.81 13.99"}, {"state": "the surface with 1 Br on its Li atom and 1 F fewer", "formula": "Li₇₅BrF₇₄", "bonded_neighbours_Å": {"Li52": "F128 1.87, F109 2.01, F121 2.04, F122 2.04, Br150 2.55"}, "bonds_that_tie_it_to_the_surface_Å": {"Li52": [1.87, 2.01, 2.04, 2.04]}, "ligands'_bonds_to_metal_atoms_Å": ["Br: Br150–Li46 2.54, Br150–Li52 2.55, Br150–Li53 2.55, Br150–Li74 2.55"], "rise_from_its_starting_place_Å": 0.11, "bader_charges_e": {"Li52": 0.91, "Br150": -0.87}, "gap_eV": {"r²SCAN+rVV10": 5.95, "HSE06-D3(BJ)": 6.4}, "band_edges_from_the_vacuum_eV": {"r²SCAN+rVV10": {"highest_filled": -6.96, "lowest_empty": -1.01}, "HSE06-D3(BJ)": {"highest_filled": -7.52, "lowest_empty": -1.13}}, "dipole_e_Å": -0.41, "positions_Å": "Li46 9.33 3.67 14.04; Li52 5.66 5.87 14.04; Li53 6.39 2.93 14.04; Li74 8.60 6.61 14.04; F109 5.82 5.77 12.03; F121 6.80 7.56 13.95; F122 4.71 4.07 13.95; F128 4.06 6.83 13.98; Br150 7.50 4.77 15.42"}, {"state": "HBr", "formula": "HBr", "bonded_neighbours_Å": {"H1": "Br2 1.42"}, "bader_charges_e": {"H1": 0.13, "Br2": -0.13}}, {"state": "HF", "formula": "HF", "bonded_neighbours_Å": {"H1": "F2 0.92"}, "bader_charges_e": {"H1": 0.72, "F2": -0.72}}, {"state": "the surface without its Li atom and 1 F", "formula": "Li₇₄F₇₄", "other_starts_relaxed_by_dft_lie_higher_by_eV": [0.29, 0.37], "bonded_neighbours_Å": {"F109": "Li59 1.89, Li22 1.92, Li50 1.93, Li53 1.93, Li51 1.97", "F123": "Li46 1.85, Li73 1.90, Li52 1.90, Li51 1.93", "F121": "Li57 1.85, Li74 1.89, Li73 1.93, Li50 1.95", "F122": "Li61 1.85, Li55 1.89, Li52 1.93, Li53 1.96", "Li59": "F92 1.85, F109 1.89, F112 1.97, F111 1.97, F113 2.01", "Li57": "F130 1.83, F121 1.85, F111 1.93, F126 1.95", "Li61": "F129 1.83, F122 1.85, F112 1.93, F127 1.94", "Li60": "F132 1.81, F127 1.90, F126 1.90, F113 1.91"}, "gap_eV": {"r²SCAN+rVV10": 7.39, "HSE06-D3(BJ)": 8.46}, "dipole_e_Å": -0.04, "positions_Å": "Li57 5.30 8.70 13.92; Li59 4.14 6.78 11.80; Li60 2.19 7.95 13.91; Li61 3.00 4.86 13.92; F109 5.76 5.81 11.91; F121 6.83 7.66 14.01; F122 4.63 3.99 14.01; F123 7.63 4.69 14.00"}, {"state": "LiBr", "formula": "LiBr", "bonded_neighbours_Å": {"Li1": "Br2 2.18"}, "bader_charges_e": {"Li1": 0.92, "Br2": -0.92}, "homo_lumo_gap_eV": {"r²SCAN+rVV10": 4.78, "HSE06-D3(BJ)": 4.75}, "positions_Å": "Li1 7.71 8.83 8.65; Br2 8.29 7.17 7.36"}, {"state": "LiF", "formula": "LiF", "bonded_neighbours_Å": {"Li1": "F2 1.57"}, "bader_charges_e": {"Li1": 0.93, "F2": -0.93}}, {"state": "SiBr₄", "formula": "SiBr₄", "bonded_neighbours_Å": {"Si1": "Br4 2.19, Br3 2.19, Br5 2.19, Br2 2.19"}, "bader_charges_e": {"Si1": 2.72, "Br5": -0.68}}, {"state": "SiFBr₃", "formula": "SiBr₃F", "bonded_neighbours_Å": {"Si1": "F2 1.58, Br3 2.18, Br4 2.18, Br5 2.18"}, "bader_charges_e": {"Si1": 2.94, "F2": -0.86, "Br5": -0.69}}]}, "run_times": ["r²SCAN+rVV10 relaxation in our DFT code, with the learned potential PET-MAD choosing the steps, 8 runs (148 to 150 atoms): 31 to 91 s each on 16 vCPUs (AMD EPYC, Intel Xeon).", "r²SCAN+rVV10 single point in our DFT code, with a search for lower electronic states, 8 runs (148 to 150 atoms): 37 to 117 s each on 16 vCPUs (AMD EPYC, Intel Xeon).", "search for low forms with the learned potential PET-MAD and D3(BJ), 5 runs (148 to 150 atoms): 1,631 to 4,570 s each on 16 vCPUs (AMD EPYC).", "search for low forms with the learned potential PET-MAD and D3(BJ) (150 atoms): 2,398 s on 32 vCPUs (AMD EPYC).", "rev-vdW-DF2 single point in our DFT code, with a search for lower electronic states, 4 runs (148 to 150 atoms): 28 to 40 s each on 16 vCPUs (AMD EPYC).", "RPBE single point in our DFT code, with a search for lower electronic states, 4 runs (148 to 150 atoms): 17 to 51 s each on 16 vCPUs (AMD EPYC, Intel Xeon).", "HSE06-D3(BJ) single point in our DFT code, with a search for lower electronic states, 3 runs (148 to 150 atoms): 11 to 21 s each on one H200.", "ωB97M-V single point in our DFT code, with a search for lower electronic states, 3 runs (148 to 150 atoms): 18 to 25 s each on one H200.", "HSE06-D3(BJ) single point in our DFT code, with a search for lower electronic states (150 atoms): 216 s on 16 vCPUs (Intel Xeon).", "ωB97M-V single point in our DFT code, with a search for lower electronic states (150 atoms): 703 s on 16 vCPUs (Intel Xeon).", "search for a molecule's low forms with the learned potential OrbMol-v2, 6 runs (2 to 5 atoms): 9 to 21 s each on 8 vCPUs (AMD EPYC, Intel Xeon).", "r²SCAN+rVV10 relaxation of a molecule in our DFT code, with the learned potential OrbMol-v2 choosing the steps, 6 runs (2 to 5 atoms): 12 to 23 s each on 16 vCPUs (AMD EPYC, Intel Xeon).", "r²SCAN+rVV10 single point of a molecule in our DFT code, with a search for lower electronic states, 6 runs (2 to 5 atoms): 32 to 123 s each on 8 vCPUs (AMD EPYC, Intel Xeon).", "rev-vdW-DF2 single point of a molecule in our DFT code, with a search for lower electronic states, 6 runs (2 to 5 atoms): 18 to 45 s each on 8 vCPUs (AMD EPYC, Intel Xeon).", "RPBE single point of a molecule in our DFT code, with a search for lower electronic states, 6 runs (2 to 5 atoms): 9 to 17 s each on 8 vCPUs (AMD EPYC, Intel Xeon).", "HSE06-D3(BJ) single point of a molecule in our DFT code, with a search for lower electronic states, 4 runs (2 atoms): 18 to 34 s each on 8 vCPUs (AMD EPYC).", "ωB97M-V single point of a molecule in our DFT code, with a search for lower electronic states, 4 runs (2 atoms): 49 to 89 s each on 8 vCPUs (AMD EPYC, Intel Xeon).", "HSE06-D3(BJ) single point of a molecule in our DFT code, with a search for lower electronic states, 2 runs (5 atoms): 11 s each on one H200.", "ωB97M-V single point of a molecule in our DFT code, with a search for lower electronic states (5 atoms): 17 s on one H100.", "ωB97M-V single point of a molecule in our DFT code, with a search for lower electronic states (5 atoms): 17 s on one H200.", "r²SCAN+rVV10 single point of the bulk crystal in our DFT code, with a search for lower electronic states (2 atoms): 3 s on 16 vCPUs (AMD EPYC).", "rev-vdW-DF2 single point of the bulk crystal in our DFT code, with a search for lower electronic states (2 atoms): 4 s on 16 vCPUs (AMD EPYC).", "RPBE single point of the bulk crystal in our DFT code, with a search for lower electronic states (2 atoms): 3 s on 16 vCPUs (AMD EPYC).", "HSE06-D3(BJ) single point of the bulk crystal in our DFT code, with a search for lower electronic states (2 atoms): 16 s on 16 vCPUs (AMD EPYC).", "ωB97M-V single point of the bulk crystal in our DFT code, with a search for lower electronic states (2 atoms): 17 s on one H200."]}